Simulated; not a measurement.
{"formula": "CdSnAs2", "space_group": "I-42d", "property": "relaxed structure and ground state", "method": {"name": "r²SCAN", "program": "ABINIT 10.8.3", "in_general": "The crystal is relaxed with density functional theory in ABINIT, a plane-wave PAW code, using r²SCAN, a meta-GGA functional, with spin. DFT starts from a learned potential's guess (PET-MAD or PET-OMat) where that lies near the starting structure, and from the starting structure too where the guess goes far. A few collinear magnetic orders are tried wherever a moment survives, and the relaxation keeps the starting symmetry unless such an order lowers it. All this is at 0 K, for perfectly ordered crystals, without zero-point energy, spin–orbit coupling, a Hubbard U or long-range dispersion forces. ABINIT's PAW files are the JTH set, which was made with PBE."}, "values": {"volume_Å3_per_atom": 28.41, "density_g_per_cm3": 5.57, "formation_energy_eV_per_atom": -0.199, "band_gap_eV": 0.0, "magnetic_order": "none"}, "structure": {"cell": {"a": 6.149, "c": 12.023}, "sites": [["Cd", "4a", 0, 0, 0], ["Sn", "4b", 0, 0, 0.5], ["As", "8d", 0.2544, 0.25, 0.125]], "relaxed_in": "r²SCAN", "starting_structure": "a calculated one from the Materials Project", "before_relaxation": {"space_group": "I-42d", "cell": {"a": 6.146, "c": 12.042}, "sites": [["Cd", "4a", 0, 0, 0], ["Sn", "4b", 0, 0, 0.5], ["As", "8d", 0.2546, 0.25, 0.125]]}}, "notes_on_the_results": {"notes": ["Relaxed CdSnAs₂: space group I-42d, 8 atoms in the primitive cell, 28.41 Å³ per atom, 5.57 g/cm³", "Neighbours: Cd has 4 As at 2.66 Å [CdAs₄ tetrahedron]. Sn has 4 As at 2.63 Å [SnAs₄ tetrahedron]. As has 2 Sn at 2.63 Å and 2 Cd at 2.66 Å.", "Formation energy: −0.199 eV per atom, from hcp Cd (space group P6_3/mmc), grey Sn (space group Fd-3m) and black As (space group Cmce, not its usual form).", "Magnetism: no moments survive from a start with parallel spins.", "Band gap (r²SCAN): none, or under 0.05 eV, as the valence and conduction bands touch or nearly do. They are at most 0.01 eV apart, and the search goes no further. The density of states at the Fermi level, averaged over about 0.1 eV, is under 0.02 per eV per atom."]}, "run_times": {"this_calculation": ["ABINIT, r²SCAN single point, 3 runs (8 atoms): from 2.0 min (3×3×3 k-mesh, spin-polarised, light settings) to 4.2 min (128 k-points) on 16 vCPUs, summing to 9.8 min.", "The learned potential PET-OMat, finite-difference Hessian to precondition DFT's relaxation (8 atoms): 11 s on 4 vCPUs (AMD EPYC).", "ABINIT, r²SCAN relaxation (8 atoms, 75 k-points, 3 steps): 11 min on 16 vCPUs (AMD EPYC).", "ABINIT, r²SCAN single point with band energies (8 atoms, 5×5×5 k-mesh, bands at 299 k-points): 26 min on 16 vCPUs (Intel Xeon).", "Together these used 12 vCPU-hours."]}}